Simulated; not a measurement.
{"formula": "FeV2(PO4)3", "space_group": "P-1", "property": "refractive index and optical absorption", "method": {"name": "r²SCAN+U by independent particles, moved to HSE06's gap, without excitons, local fields, phonons or spin–orbit coupling", "program": "dft", "known_error": "We have no test on magnets, and in our tests on 54 other crystals with direct gaps over 1.2 eV, it missed the refractive index measured below the gap by 3% on average."}, "notes": ["HSE06 can hold up moments and open a false gap in a compound that is really a metal, as many with one d electron or a mixed valence are.", "The onsets share the error of HSE06's gap. In our tests on 44 magnetic insulators of 3d metals, HSE06 missed the measured gap, mostly an edge of absorption, by 0.7 eV on average, and was usually too wide.", "Coordinates of k are in the reciprocal axes of the conventional cell.", "The remaining notes are on the crystal's structure and ground state.", "In our tests on oxides, the gap in r²SCAN with a U missed measured ones by 0.5 eV on average, and was about as often too wide as too narrow.", "r²SCAN+U can choose the wrong magnetic order, or give one to a crystal that really has none.", "With a U, an order of the d orbitals can distort a crystal far more than it really does."], "caution": "Some of these results are doubtful; see the notes after them.", "values": {"refractive_index_at_long_wavelengths": 2.02, "electronic_permittivity": 4.09, "refractive_index_at_589_nm": 1.3, "refractive_index_at_589_nm_by_polarisation": {"at 24° from c": 0.78, "at 45° from a": 1.43, "at 50° from b": 1.67}, "birefringence_at_long_wavelengths": 0.236, "birefringence_at_589_nm": 0.89, "abbe_number": null, "onset_of_direct_absorption_at_1_per_μm_eV": 1.43, "onset_above_band_gap_eV": 0.03, "onset_of_direct_absorption_at_10_per_μm_eV": 1.57, "direct_absorption_at_589_nm_per_μm": 5.5, "efficiency_of_an_ideal_solar_cell_0.5_μm_thick_by_direct_absorption_percent": 24.1}, "structure": {"cell": {"a": 8.398, "b": 8.428, "c": 8.514, "alpha": 60.48, "beta": 60.77, "gamma": 60.94}, "sites": [["Fe", "1a", 0, 0, 0], ["Fe", "1h", 0.5, 0.5, 0.5], ["V", "2i", 0.1429, 0.14, 0.1394], ["V", "2i", 0.3549, 0.357, 0.3569], ["P", "2i", 0.0419, 0.7497, 0.4584], ["P", "2i", 0.2514, 0.5402, 0.9574], ["P", "2i", 0.4588, 0.042, 0.7478], ["O", "2i", 0.0038, 0.8061, 0.6179], ["O", "2i", 0.0506, 0.9128, 0.2639], ["O", "2i", 0.0915, 0.7367, 0.9448], ["O", "2i", 0.1185, 0.3201, 0.5008], ["O", "2i", 0.1913, 0.3827, 0.9871], ["O", "2i", 0.2404, 0.5882, 0.4337], ["O", "2i", 0.2613, 0.0512, 0.9057], ["O", "2i", 0.3176, 0.493, 0.1189], ["O", "2i", 0.3856, 0.9926, 0.1869], ["O", "2i", 0.4173, 0.5608, 0.7627], ["O", "2i", 0.4416, 0.2409, 0.5843], ["O", "2i", 0.4938, 0.1172, 0.3223]], "relaxed_in": "r²SCAN+U (U = 2.5 eV on Fe and 1 eV on V)", "starting_structure": "a calculated one from the Materials Project"}, "ground_state": {"method": "r²SCAN+U", "program": "dft", "energy_above_hull_meV_per_atom": 21, "magnetic_order": "ferromagnetic"}, "notes_on_the_results": {"notes": ["Every transition is moved up by 1.19 eV, which makes the least direct gap 1.43 eV, as in HSE06. The band gap in HSE06 is 1.40 eV, and without phonons nothing is absorbed between the two.", "The transition across r²SCAN+U's least direct gap, at the zone-boundary point k = (0.5, 0, 0.5), is weak: its Kane energy 2|p|²/m is 0.03 eV, as a mean over polarisations. No transition at that point up to 3.0 eV higher has a mean Kane energy of 1 eV.", "The polarisations' onsets lie close together: their spread, from where one reaches 1 per μm to where all do, is 0.06 eV.", "Up to 8 eV, the mean ε₂, smoothed by 0.1 eV, has peaks of 3.8 at 1.7 eV, 1.7 at 4.0 eV, 2.0 at 5.1 eV and 2.1 at 7.7 eV.", "Light of 589 nm lies above the direct gap, so the index there is the real part of a complex one, which we haven't tested and which can change fast with the wavelength. The mean index rises by 0.3079 from 656 to 486 nm, for an Abbe number of 1.0, which doesn't count, since the crystal absorbs at or near those wavelengths.", "The mean indices, the absorption, its onsets and the efficiency are from n and k averaged over the three principal polarisations, whose permittivities are the eigenvalues of the complex tensor. The electronic permittivity is the mean of those eigenvalues in the static limit, and so needn't be the mean index squared. At 589 nm the three polarisations have indices of 0.85, 1.44 and 1.62, and coefficients 4πk/λ of 9.4, 3.1 and 3.9 per μm. The principal polarisations aren't all linear here, so their indices differ from those of linear ones, which give the birefringence. Where the polarisations differ much, a real film or powder can be far from their mean, depending on its grains' size and orientation.", "Sunlight (AM1.5G) offers 33.0 mA/cm² above the band gap of 1.40 eV, of which a film 500 nm thick on a mirror, with no reflection at its front, absorbs 24.0. With only the radiative loss of a perfect absorber with that gap, a film's efficiency would be 24.1%. That is as uncertain as the absorption near the edge.", "The shift exceeds the gap that it corrects, so the strength of the absorption near the edge is uncertain. Where that absorption is strong, the index is uncertain too, even at long wavelengths. In a magnet one shift for all transitions is crude, and those within an ion's own shell, which colour many such crystals, are missing.", "The remaining notes are on the crystal's structure and ground state.", "The crystal's relaxation began in space group R-3c with 36 atoms in the primitive cell, and didn't keep that symmetry."]}, "run_times": {"this_property": ["HSE06 single point with band energies (36 atoms, 3×3×3 k-mesh, bands at 10 k-points, spin-polarised): 2.3 min on 32 vCPUs (AMD EPYC).", "r²SCAN+U single point with independent-particle optics (36 atoms, 160 k-points, 80-point k-mesh for the optics, 264 bands, k·p interpolation between the k-points, spin-polarised): 3.5 min on 16 vCPUs (AMD EPYC).", "r²SCAN+U single point with independent-particle optics (36 atoms, 160 k-points, 1 k-point for the optics, 71 empty bands, spin-polarised): 6.9 min on 16 vCPUs (AMD EPYC).", "Together these used 4.0 vCPU-hours."]}}